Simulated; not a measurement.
{"formula": "Sc2Ru5B2As", "space_group": "P4/mbm", "property": "Mössbauer parameters", "of": {"nucleus": "99Ru"}, "method": {"name": "r²SCAN", "program": "dft", "known_error": "In our tests its isomer shifts missed 11 measured ones by 0.06 mm/s on average, of a range of 1.9."}, "notes": ["The parameters are for atoms at rest. Velocities are for the γ ray of 89.4 keV. The coupling is eQVzz, for the excited level's tabulated quadrupole moment Q of +231 mb (Stone, IAEA, INDC(NDS)-0833, 2021). A site's number counts its element's sites in the structure's order.", "The isomer shift is against Ru metal, from the density at the nucleus by a straight line that is fitted to the measured shifts of 11 sites. Four of those are complex ions, which we calculated in salts of our own choice. We haven't compared this nucleus's calculated couplings with measured ones."], "structure": {"cell": {"a": 9.301, "c": 3.006}, "sites": [["Sc", "4g", 0.1734, 0.6734, 0], ["Ru", "2c", 0, 0.5, 0.5], ["Ru", "8j", 0.0713, 0.2118, 0.5], ["B", "4g", 0.3768, 0.8768, 0], ["As", "2a", 0, 0, 0]], "relaxed_in": "r²SCAN", "starting_structure": "a calculated one from the Alexandria database"}, "values": {"sites": {"Ru1": {"isomer_shift_mm_per_s": -0.12, "quadrupole_coupling_mm_per_s": 0.59, "Vzz_1e21_V_per_m2": 7.63, "asymmetry": 0.58, "Vzz_axis": "at right angles to c"}, "Ru2": {"isomer_shift_mm_per_s": -0.35, "quadrupole_coupling_mm_per_s": 0.2, "Vzz_1e21_V_per_m2": 2.53, "asymmetry": 0.8, "Vzz_axis": "along c"}}, "mean_isomer_shift_mm_per_s": -0.3}, "ground_state": {"method": "r²SCAN", "program": "dft", "energy_above_hull_meV_per_atom": 45, "magnetic_order": "none"}, "notes_on_the_results": {"notes": ["At Ru2, a coarser mesh of k-points changes the quadrupole coupling by 0.05 mm/s.", "By Löwdin's projections, Ru1's d orbitals hold 7.33 electrons, and dxy + dx²−y² − (dxz + dyz)/2 − dz² is −0.38, with z along the axis of Vzz; Ru2's d orbitals hold 7.42 electrons, and dxy + dx²−y² − (dxz + dyz)/2 − dz² is +0.11, with z along the axis of Vzz. These counts move charge from anions to cations, so they compare only between sites with like neighbours, and to about 0.03 electron. A positive imbalance makes Vzz more positive, but uneven p orbitals, which aren't counted, often outweigh it."]}, "run_times": {"this_property": ["r²SCAN single point with electric field gradients, 2 runs (20 atoms): 29 s (352 k-points) and 34 s (700 k-points) on 16 vCPUs (Intel Xeon).", "r²SCAN single point (20 atoms, 352 k-points): 28 s on 16 vCPUs (Intel Xeon).", "Together these used 24 vCPU-minutes."]}}